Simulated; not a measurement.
{"material": "an amorphous solid of 61.0% B₂O₃, 30.0% BaO, 9.0% Al₂O₃ by moles", "nominal_atomic_percent": {"Al": 4.39, "B": 29.76, "Ba": 7.32, "O": 58.54}, "how_its_cells_were_made": "The learned potential PET-MAD-S 1.6 cooled 6 melts of about 100 atoms (starting temperature 2700 to 3000 K) at 73 to 82 K/ps, with its pressure corrected to DFT's, to 45% of their starting temperature, and then to 300 K in a few ps. VASP, in r²SCAN+rVV10 without spin, then relaxed each glass's atoms and volume at 0 K. Springs kept the hot anions from pairing. So fast a quench leaves more disorder than a real glass has, and the composition may really crystallise or unmix.", "cell": "Number 5 of 6. One cell's values scatter about the glass's.", "atoms_in_the_cell": {"Al": 5, "B": 29, "Ba": 7, "O": 58}, "structure": {"method": "A learned potential's quench, last relaxed in r²SCAN+rVV10 by our DFT code.", "cubic_cell_side_angstrom": 10.731, "positions_angstrom": {"Al": [[0.77, 4.21, 6.79], [1.21, 2.18, 4.75], [0.07, 10.59, 2.27], [5.56, 6.33, 7.19], [4.48, 7.86, 1.14]], "B": [[5.94, 9.94, 2.82], [1.48, 0.59, 7.25], [0.54, 7.51, 3.89], [2.53, 8.58, 4.53], [2.22, 1.53, 2.71], [6.8, 4.03, 6.21], [6.85, 1.04, 1.31], [3.71, 1.61, 0.7], [7.1, 8.64, 0.98], [1.87, 8.68, 0.83], [9.76, 10.47, 7.1], [9.93, 2.04, 6.44], [8.35, 9.59, 2.85], [9.13, 8.02, 7.11], [1.77, 7.17, 9.31], [3.01, 5.31, 8.25], [5.39, 5.09, 1.65], [4.93, 3.55, 10.55], [9.13, 1.78, 0.88], [5.86, 4.97, 4.07], [9.96, 6.29, 5.59], [8.2, 5.91, 3.88], [10.62, 5.53, 10.69], [6.02, 7.83, 9.66], [9.8, 6.65, 1.98], [4.39, 10.16, 4.78], [10.33, 6.31, 8.23], [5.51, 0.74, 9.91], [4.27, 6.82, 4.96]], "Ba": [[3.96, 9.41, 7.87], [4.27, 2.38, 7.02], [2.37, 5.03, 3.0], [9.85, 9.09, 9.96], [0.96, 2.62, 9.96], [7.43, 1.44, 4.66], [7.72, 4.0, 9.12]], "O": [[4.79, 8.1, 10.17], [6.87, 6.0, 4.03], [5.93, 8.85, 1.67], [3.14, 9.62, 5.17], [6.68, 1.0, 10.68], [0.85, 9.47, 1.2], [2.91, 8.37, 1.59], [0.47, 6.58, 4.86], [0.75, 7.21, 8.41], [5.67, 4.58, 0.37], [5.16, 3.12, 9.33], [2.71, 2.44, 3.55], [3.93, 2.97, 0.67], [2.62, 1.18, 1.44], [5.03, 0.27, 5.58], [9.06, 5.46, 4.84], [6.83, 5.24, 6.85], [5.7, 4.37, 2.73], [8.95, 9.39, 7.35], [10.12, 0.82, 0.94], [2.05, 4.35, 8.02], [5.56, 0.36, 8.66], [4.57, 5.57, 4.5], [10.13, 2.14, 5.11], [4.31, 0.7, 10.65], [8.28, 9.08, 1.52], [9.21, 2.79, 0.04], [1.44, 3.86, 5.26], [2.81, 6.31, 9.22], [10.48, 2.85, 7.4], [5.96, 0.53, 2.21], [1.24, 8.69, 4.08], [6.18, 7.4, 8.41], [0.37, 10.38, 7.35], [9.35, 7.59, 5.87], [0.8, 4.84, 0.63], [1.78, 1.19, 6.08], [7.16, 8.07, 10.48], [8.03, 1.56, 1.78], [1.74, 8.21, 10.23], [1.04, 0.97, 3.21], [9.15, 0.93, 6.85], [9.84, 6.54, 0.59], [4.78, 9.69, 3.54], [3.14, 7.36, 4.35], [4.87, 7.43, 6.0], [4.71, 6.26, 1.72], [8.66, 6.29, 2.6], [7.19, 9.7, 3.54], [9.52, 10.0, 3.31], [0.14, 7.23, 2.59], [10.3, 5.32, 9.32], [4.19, 5.3, 7.6], [10.4, 5.61, 6.9], [9.16, 7.18, 8.21], [7.19, 2.9, 6.83], [2.24, 0.73, 8.35], [6.21, 3.86, 4.96]]}}, "density": {"method": "The volume that VASP's r²SCAN+rVV10 gave after the learned potential's quench.", "known_error": "It was 4% from the measured density (root mean square) in 45 oxide glasses and dense films.", "g_per_cm3": 3.14}, "thermal_conductivity": {"method": "Calculated by the harmonic theory of Allen and Feldman, in r²SCAN+rVV10 without spin, by our plane-wave PAW DFT code. That relaxed the cell's atoms again at its volume, to 0.003 eV/Å, and found its force constants by perturbation theory, at 500 eV and Γ. They were interpolated to 4×4×4 wavevectors, with the long-ranged forces of the Born charges. A mode's diffusivity sums its couplings to the others by the heat flux, and we gave that sum's delta function a Gaussian's standard deviation of 1.8 meV, which is four spacings of the lower half of the modes. The modes have Bose–Einstein statistics, and the structure is frozen at every temperature. Anharmonicity, the long free paths of sound waves, any electrons' heat and a film's interfaces are left out.", "known_error": "It usually reads low, and it failed its check on films. For about 55 bulk oxide glasses at room temperature, it gave a median 0.8 of the measured value, and 0.65 to 1.1 for eight in ten. About a quarter of those were measured as diffusivities, which we multiplied by our own heat capacities. For 19 oxide and nitride films the median was 0.8 too, but that range was 0.5 to 1.6, and it predicted the changes between one laboratory's films no better than assuming none. In–Zn and In–Ga–Zn oxides read 0.45 to 0.75, and no oxide of Hf or Zr could be checked. Other temperatures are nearly unchecked, and the cold values can be much lower still, as Si₃N₄'s was at 100 K.", "cautions": ["Some of these results are doubtful; see the notes after them."], "at_300_k_w_per_m_k": 0.542, "along_x_y_and_z_at_300_k_w_per_m_k": [0.545, 0.485, 0.596], "by_temperature_w_per_m_k": {"100 K": 0.296, "150 K": 0.379, "200 K": 0.444, "250 K": 0.497, "300 K": 0.542, "400 K": 0.611, "500 K": 0.661, "600 K": 0.697}, "notes_on_the_results": {"cautions": ["In this cell, some interpolated modes away from Γ are imaginary, and are left out."]}}, "dielectric_response": {"method": "Perturbation theory in r²SCAN+rVV10 by our DFT code, on a shifted 2×2×2 mesh, with the ions' part from the harmonic modes at Γ. One soft mode can dominate that part in a cell.", "known_error": "These weren't themselves checked against measurements. In 356 oxide cells both constants were a median 2% above those of a method in VASP, whose static constant erred by about 25% against measured oxides. That one was 1.6 to 1.8 times too high for five of nine films with much La or Zr, and only 0.4 to 0.6 of the four highest measured constants, those of Nb₂O₅, SrTa₂O₆, LaLuO₃ and a bismuth borate.", "electronic_dielectric_constant": 2.55, "static_dielectric_constant": 7.39, "mean_born_charges_e": {"Al": 2.78, "B": 2.19, "Ba": 2.62, "O": -1.65}}, "run_times": ["r²SCAN+rVV10 relaxation, perturbation theory with a field and Allen–Feldman sums in our DFT code (99 atoms): 399 s on 16 vCPUs (AMD EPYC)."]}